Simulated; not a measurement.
{"formula": "W2MnFe3", "space_group": "P6_3/mmc", "property": "optical response and colour of a metal", "method": {"name": "r²SCAN", "program": "dft", "known_error": "In our tests on 21 metals, its reflectance near 633 nm missed the measured one by 4 percentage points in the median, but by 19 to 28 in copper, TiN and AuAl₂, and in an earlier test by 38 in VN."}, "notes": ["The spectrum is that of independent particles, without local fields or spin–orbit coupling. The free electrons' damping isn't calculated, but taken as 0.1 eV. The transitions between bands are smeared by 0.1 eV, and their lifetimes, which would smooth peaks and dips, are left out.", "A reflectance is a flat surface's at normal incidence, and the colour is that of its mirror reflection in daylight. They and ε are means over polarisations. The film is free-standing and has that mean ε, and the sunlight is AM1.5G. The sphere is far smaller than the wavelength, and a value for a range is a mean over photon energy.", "These are the figures of the magnetic order that is given, and can change much with that order. The plasma energy and colour can be far off if the moments are false.", "The lowest plasmon is taken as the first energy at which ε₁ rises through zero with an ε₂ under 2, or under 5 if that zero is sharp. The strongest peak of energy loss can lie far higher. Over 8 eV ε₁ often grazes zero, so the plasmon can be many eV wide, and another zero could have counted. Its energy hasn't been tested against measurement.", "The remaining notes are on the crystal's structure and ground state.", "r²SCAN puts the magnetic metals Cr, Fe and Co too low in energy beside many of their compounds, so one that has been made can seem unstable, most of all where that element is among its competing phases.", "r²SCAN can give a metal moments that are too large, or that the real one lacks, and can choose the wrong order."], "structure": {"cell": {"a": 4.704, "c": 7.862}, "sites": [["W", "4f", "1/3", "2/3", 0.0684], ["Mn", "2a", 0, 0, 0], ["Fe", "6h", 0.8274, 0.6548, 0.25]], "relaxed_in": "r²SCAN", "starting_structure": "a calculated one from the Open Quantum Materials Database"}, "values": {"unscreened_plasma_energy_of_free_electrons_eV": 3.08, "least_unscreened_plasma_energy_over_polarisations_eV": 2.74, "polarisation_of_plasmon_and_onset": "across c", "lowest_plasmon_eV": 21.95, "interband_onset_eV": null, "reflectance_percent": {"450 nm": 57, "550 nm": 59, "633 nm": 64, "650 nm": 64}, "permittivity_at_633_nm": {"ε1": -4.0, "ε2": 34}, "interband_ε2": {"0.5 eV": 68, "0.75 eV": 54, "1 eV": 56, "1.25 eV": 52, "1.5 eV": 50, "2 eV": 32, "3 eV": 22, "5 eV": 13}, "plasmonic_quality_−ε1/ε2_at_633_nm": 0.12, "colour_CIELAB": {"L*": 82, "a*": 2, "b*": 3, "C*": 4}, "sunlight_absorbed_by_an_opaque_piece_percent": 37, "daylight_through_a_10_nm_film_percent": 15, "width_of_hyperbolic_range_eV": 0.0, "absorption_of_a_small_sphere_in_water_um2_per_um3": {"400 to 700 nm": 10, "700 to 1350 nm": 2.7}, "mean_interband_ε2_from_800_to_2500_nm": 55}, "ground_state": {"method": "r²SCAN", "program": "dft", "energy_above_hull_meV_per_atom": 137, "magnetic_order": "ferrimagnetic"}, "notes_on_the_results": {"notes": ["The free electrons' plasma energy is 3.08 eV (3.2 across c and 2.7 along c). The plasmon is given for light polarised across c, where the crystal conducts best. That polarisation's ε₁ first rises through zero at 0.58 eV, but with an ε₂ of 69 that is too damped to count as a plasmon. The lowest zero that is sharp, or has little loss, is the plasmon at 21.95 eV.", "For light polarised across c, the ε₂ of the transitions between bands is already over 1 at 0.3 eV, the lowest energy that is looked at, so no onset is given. A clear window, in which it stays under 1 just above the plasmon, is looked for only where the plasmon lies under 5 eV.", "At 633 nm, depending on the polarisation, it reflects 65% across c and 62% along c, a contrast of 3 points.", "The absorption of a small sphere of it in water has no strong, clear peak between 0.5 and 5 eV, but rises to 39 μm² per μm³ by 5 eV. The sphere's plasmon needs ε₁ near −3.5 and a small ε₂.", "From 2.94 eV to 3.84 eV, ε₁ is negative for one polarisation and positive for another, and that is the widest of several such stretches. But to count as hyperbolic it has to be larger in size than ε₂ in both, and no such range is 0.05 eV wide. Within that stretch it comes nearest at 3.56 eV, where ε is −2.2 + 21i across c and 2.3 + 21i along c."]}, "run_times": {"this_property": ["r²SCAN single point with independent-particle optics (12 atoms, 847 k-points, 204 bands, k·p interpolation between the k-points, spin-polarised): 1.7 min on 16 vCPUs (AMD EPYC)."]}}